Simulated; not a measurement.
{"formula": "Ca3LaZn8", "space_group": "P3m1", "property": "electric field gradients and quadrupole couplings", "method": {"name": "r²SCAN", "program": "dft", "known_error": "In our tests on 74 crystals, 83 quadrupole couplings of various elements lay typically 10% from the measured ones, and within 25% four times in five, though small ones can be far off."}, "notes": ["The gradients are for atoms at rest. Vzz is the tensor's principal value of largest size. A coupling is the size of eQVzz/h, for the isotope's tabulated quadrupole moment Q (Stone, IAEA, INDC(NDS)-0833, 2021). A site's number counts its element's sites in the structure's order."], "caution": "Some of these results are doubtful; see the notes after them.", "structure": {"cell": {"a": 5.604, "c": 8.773}, "sites": [["Ca", "1a", 0, 0, 0], ["Ca", "1a", 0, 0, 0.384], ["Ca", "1b", "1/3", "2/3", 0.4952], ["La", "1b", "1/3", "2/3", 0.8864], ["Zn", "1c", "2/3", "1/3", 0.4424], ["Zn", "1c", "2/3", "1/3", 0.9391], ["Zn", "3d", 0.505, 0.495, 0.1939], ["Zn", "3d", 0.8309, 0.1691, 0.6892]], "relaxed_in": "r²SCAN", "starting_structure": "a calculated one from the Alexandria database"}, "values": {"sites": {"Ca1": {"Vzz_1e21_V_per_m2": 0.48, "asymmetry": 0.0, "isotope": "43Ca", "quadrupole_coupling_size_MHz": 0.476, "highest_NQR_line_MHz": 0.102}, "Ca2": {"Vzz_1e21_V_per_m2": 0.88, "asymmetry": 0.0, "isotope": "43Ca", "quadrupole_coupling_size_MHz": 0.868, "highest_NQR_line_MHz": 0.186}, "Ca3": {"Vzz_1e21_V_per_m2": 1.33, "asymmetry": 0.0, "isotope": "43Ca", "quadrupole_coupling_size_MHz": 1.31, "highest_NQR_line_MHz": 0.281}, "La": {"Vzz_1e21_V_per_m2": 2.55, "asymmetry": 0.0, "Vzz_axis": "along c (towards a neighbouring Ca)", "isotope": "139La", "quadrupole_coupling_size_MHz": 12.7, "highest_NQR_line_MHz": 2.72}, "Zn1": {"Vzz_1e21_V_per_m2": -0.88, "asymmetry": 0.0, "isotope": "67Zn", "quadrupole_coupling_size_MHz": 2.6, "highest_NQR_line_MHz": 0.781}, "Zn2": {"Vzz_1e21_V_per_m2": 0.86, "asymmetry": 0.0, "isotope": "67Zn", "quadrupole_coupling_size_MHz": 2.55, "highest_NQR_line_MHz": 0.764}, "Zn3": {"Vzz_1e21_V_per_m2": 1.0, "asymmetry": 0.32, "isotope": "67Zn", "quadrupole_coupling_size_MHz": 2.95, "highest_NQR_line_MHz": 0.869}, "Zn4": {"Vzz_1e21_V_per_m2": 1.56, "asymmetry": 0.07, "isotope": "67Zn", "quadrupole_coupling_size_MHz": 4.6, "highest_NQR_line_MHz": 1.38}}}, "ground_state": {"method": "r²SCAN", "program": "dft", "energy_above_hull_meV_per_atom": 37, "magnetic_order": "none"}, "notes_on_the_results": {"notes": ["At La, a coarser mesh of k-points changes the gradient by 9%.", "At Ca1, Ca2, Ca3, Zn1, Zn2, Zn3 and Zn4, a coarser mesh of k-points may change the gradient by up to a quarter, or by 0.04 × 10²¹ V/m² where it is small."]}, "run_times": {"this_property": ["r²SCAN single point with electric field gradients (12 atoms, 972 k-points): 20 s on 16 vCPUs (AMD EPYC).", "r²SCAN single point with electric field gradients (12 atoms, 450 k-points): 42 s on 4 vCPUs (AMD EPYC).", "Together these used 8.1 vCPU-minutes."]}}